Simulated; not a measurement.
{"formula": "Zn2TeSe", "space_group": "P3m1", "property": "point defect", "of": {"defect": "Se vacancy"}, "method": {"name": "r²SCAN+rVV10 supercell at one k-point, searched from several starting structures in PBEsol, corrected for its size, and set against HSE06's band edges", "program": "VASP 6.6.1, with our DFT code for the band edges and the permittivity, and pydefect 0.10.1 for the correction", "known_error": "Seven anion vacancies' levels were 0.6 eV from measured ones on average; formation energies were 0.5 eV off for Schottky and Frenkel pairs, nearly all in halides, and a like calculation of neutral oxygen vacancies was 0.8 eV off."}, "notes": ["Charges from +2 to 0 were calculated, in a supercell of 48 atoms whose images lie 10.7 Å apart. There, at one mean-value k-point, away from Γ, VASP relaxed seven defect structures with PBEsol, and then, with r²SCAN+rVV10, the best at each charge that the defect held. A relaxation stops, often at its first step in the second functional, once it is predicted to gain under 4 meV more in the first or 8 meV in the second, and that gain is counted. One that runs out of steps may have up to 50 meV left. The size correction (after Kumagai and Oba) uses a static permittivity of 9.7 to 10.1 by axis.", "The remaining notes are on the crystal's structure and ground state.", "Without spin–orbit coupling, a narrow gap in r²SCAN+rVV10 of a compound of Sb, Te, Hg or Tl can be too wide as well as too narrow.", "With spin–orbit coupling a gap in r²SCAN+rVV10 is usually too narrow, so it needn't be nearer the real one than the gap without."], "caution": "Some of these results are doubtful; see the notes after them.", "values": {"host_band_gap_eV": 1.5, "stable_charges": null, "transition_levels": [{"charges": "+2/0", "above_valence_band_eV": 0.53, "below_conduction_band_eV": 0.97}], "formation_energy_with_fermi_level_at_valence_band_top_eV": {"+2": 1.04, "+1": 2.0, "0": 2.1}, "formation_energy_with_fermi_level_in_mid_gap_eV": 2.1, "growth_for_these_energies": {"favours_the_defect": "most", "chemical_potentials_from_elements_at_0_K_eV": {"Se": -1.66}, "in_equilibrium_with": ["the phases into which the crystal would decompose, in its place", "elemental Zn", "solid ZnSe from the Materials Project"]}, "opposite_growth": {"chemical_potentials_from_elements_at_0_K_eV": {"Se": -0.59}, "in_equilibrium_with": ["the phases into which the crystal would decompose, in its place", "elemental Te", "solid ZnSe from the Materials Project", "solid ZnTe from the Materials Project"], "adds_to_formation_energy_eV": 1.07}, "capture_of_a_carrier": {"charge_before": 1, "captures": "hole", "zero_phonon_line_eV": 0.97, "relaxation_energy_eV": 0.97, "mean_phonon_energy_meV": 12, "huang_rhys_factor": 81.7, "classical_barrier_to_nonradiative_capture_eV": 0.0, "emission_peak_if_radiative_eV": null, "emission_width_at_300_K_eV": null}}, "structure": {"cell": {"a": 4.139, "c": 6.809}, "sites": [["Zn", "1a", 0, 0, 0], ["Zn", "1b", "1/3", "2/3", 0.4679], ["Te", "1a", 0, 0, 0.613], ["Se", "1b", "1/3", "2/3", 0.1092]], "relaxed_in": "r²SCAN+rVV10", "starting_structure": "a calculated one from the Alexandria database"}, "ground_state": {"method": "r²SCAN+rVV10", "program": "our DFT code", "energy_above_hull_meV_per_atom": 36, "magnetic_order": "none"}, "notes_on_the_results": {"notes": ["Aligned by the mean electrostatic potential, HSE06's valence-band top lies 0.26 eV below r²SCAN+rVV10's, and its conduction-band bottom 0.26 eV above r²SCAN+rVV10's, whose gap is 0.99 eV with the supercell's settings. These values leave out spin–orbit coupling, which narrows the ground state's gap by 0.26 eV. Unless it is said below, a deep level stays put while those edges move, so its depth changes by that edge's shift.", "The level (+2/0) takes more than one electron at once (negative U), and there the charge +1 lies 0.43 eV higher.", "At a charge of +2, its 4 nearest Zn (at first 2.44 to 2.50 Å away) move about 0.7 Å outwards. At a charge of 0, its 4 nearest Zn (at first 2.44 to 2.50 Å away) move by up to 0.6 Å outwards and 0.7 Å inwards.", "These energies put the crystal 36 meV per atom above its competing phases of other formulas, so it is taken as level with them, which narrows the chemical potentials' range or fixes them.", "At a charge of +1 the defect can capture a hole from the valence-band top, which frees 0.97 eV. The atoms then move, by 9.5 amu^½ Å in mass-weighted distance, and give 0.97 eV to phonons, which is more than that, so it gives off no light. Of that relaxation, 0.10 eV is the correction for the cell's size, mostly for the ions' polarisation beyond it. The motion and its forces are only those within the cell. By the forces that set off that motion, the phonons' mean energy is 12 meV, and so the Huang–Rhys factor is 82. The two states' parabolas cross 0.00 eV up, which is the classical barrier to capture without light. Any error in HSE06's gap passes into these energies. This capture is at the level (+2/+1), 0.97 eV above the valence-band top and 0.53 eV below the conduction-band bottom. That isn't among the levels above, since the state at a charge of +1 misses being stable by 0.43 eV where it comes nearest. In that state, with one unpaired electron and 39% of the atoms' spin on one Zn, its 4 nearest Zn (at first 2.44 to 2.50 Å away) move by up to 0.6 Å outwards and 0.3 Å inwards. Stiff modes rule the phonons' mean energy, so the Huang–Rhys factor is a lower bound. In our tests in GaN, this method's emission peaks were 0.15 to 0.9 eV too low.", "No run was made at a negative charge, since the search stops where PBEsol shows no level of the defect's own for more electrons, so such a state isn't ruled out.", "A separate search, for the crystal's doping limits, found this defect lower, with a formation energy at the valence-band top of 4.95 eV at a charge of −2. So which charges are stable isn't settled, nor is any level or energy that this undercuts. With the Fermi level at the conduction-band bottom, Te on Se's site and a distant vacancy of Te together cost 0.5 eV less, so there this vacancy may turn into such a pair.", "These numbers aren't settled, and are only for information. The charges that came out stable are +2 and 0.", "The remaining notes are on the crystal's structure and ground state.", "Another structure of this formula, one from Alexandria in space group I-42d, lies 22 meV per atom below the crystal."]}, "run_times": {"this_property": ["Our DFT code, r²SCAN single point, 2 runs (4 atoms): 5 s (144 k-points) and 7 s (450 k-points) on 4 vCPUs (AMD EPYC).", "Our DFT code, r²SCAN single point with band energies, 2 runs (4 atoms, 144 k-points): 5 s (bands at 4 k-points) and 9 s (bands at 82 k-points) on 4 vCPUs (AMD EPYC).", "Our DFT code, HSE06 single point (4 atoms, 196 k-points): 19 s on 16 vCPUs (AMD EPYC).", "Our DFT code, r²SCAN single point with band energies (4 atoms, 240 k-points, bands at 4 k-points): 5 s on 4 vCPUs (AMD EPYC).", "Our DFT code, r²SCAN DFPT Γ-point phonons, permittivity and Born charges with their ground state (4 atoms, 288 k-points, 972-point k-mesh for the density and further k-points of its own for the field's response): 25 s on 16 vCPUs (AMD EPYC).", "pydefect, finite-size charge corrections, 11 runs: 2 to 3 s each on 4 vCPUs (AMD EPYC), summing to 24 s.", "Its runs, timed or not, include those on the perfect crystal, and any on an element, but not those behind its hull of competing phases."]}}